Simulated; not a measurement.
{"formula": "Ag2Mo2O7", "space_group": "P-1", "property": "relaxed structure and formation energy", "method": {"name": "r²SCAN", "program": "dft", "known_error": "On oxides and halides in our tests, it missed measured formation enthalpies by 0.07 eV per atom and volumes by 1% on average. Its competing phases and elements may have used any of our builds. Put on one zero, their energies agreed within 0.13 meV per atom in nine of ten, but about one magnetic run in fifty ended in another state."}, "notes": ["The hull is built from a list of measured and predicted phases of these elements, in the same method. Most of those were relaxed by a learned potential and then loosely by DFT, which in a few left the potential's cell as it was.", "In our tests the cohesive energies of 22 transition metals missed by 0.4 eV per atom on average, and a compound carries its elements' errors in proportion.", "A label such as Ag1 counts that element's sites, in the structure's order.", "A crystal with this formula and space group has been made, but this one began from another, predicted structure, and needn't have the same arrangement of atoms.", "The formation energy is relative to fcc Ag, bcc Mo and O₂ molecules.", "r²SCAN puts Cu's and Ag's filled d levels too high, so such a compound's gap is typically 0.8 to 1.5 eV too narrow, and can close."], "caution": "Some of these results are doubtful; see the notes after them.", "structure": {"cell": {"a": 6.016, "b": 7.688, "c": 7.332, "alpha": 117.72, "beta": 94.44, "gamma": 93.9}, "sites": [["Ag", "2i", 0.093, 0.1997, 0.1991], ["Ag", "2i", 0.3735, 0.9943, 0.7866], ["Mo", "2i", 0.1076, 0.731, 0.2362], ["Mo", "2i", 0.3607, 0.5126, 0.7965], ["O", "2i", 0.0642, 0.5806, 0.8801], ["O", "2i", 0.1913, 0.2478, 0.7846], ["O", "2i", 0.2166, 0.95, 0.2385], ["O", "2i", 0.1646, 0.771, 0.4887], ["O", "2i", 0.312, 0.4059, 0.5332], ["O", "2i", 0.38, 0.5897, 0.1437], ["O", "2i", 0.4838, 0.7551, 0.8736]], "relaxed_in": "r²SCAN", "before_relaxation": {"source": "a calculated one from the Alexandria database", "space_group": "P-1", "cell": {"a": 6.149, "b": 7.712, "c": 7.892, "alpha": 116.12, "beta": 100.81, "gamma": 94.24}, "sites": [["Ag", "2i", 0.1269, 0.2046, 0.1905], ["Ag", "2i", 0.3307, 0.9928, 0.798], ["Mo", "2i", 0.1424, 0.7283, 0.2243], ["Mo", "2i", 0.3308, 0.5041, 0.7987], ["O", "2i", 0.0419, 0.5727, 0.8748], ["O", "2i", 0.1635, 0.2468, 0.7923], ["O", "2i", 0.235, 0.948, 0.2138], ["O", "2i", 0.2398, 0.7842, 0.4679], ["O", "2i", 0.2633, 0.4036, 0.5472], ["O", "2i", 0.397, 0.5893, 0.1359], ["O", "2i", 0.4561, 0.7538, 0.8748]]}}, "values": {"formation_energy_eV_per_atom": -1.598, "energy_above_hull_meV_per_atom": 0, "cohesive_energy_eV_per_atom": 4.95, "band_gap_eV": 1.74, "gap_is_direct": false, "least_direct_gap_eV": 1.8, "density_g_per_cm3": 5.81, "volume_Å3_per_atom": 13.51, "magnetic_order": "none", "dimensions_of_bonding": 3, "is_polar": false, "nearest_neighbours_Å": {"Mo–O": 1.7, "Ag–O": 2.24}, "neighbours": {"Ag1": "5 O at 2.24 to 2.80 Å and 2 Ag at 3.12 and 3.14 Å [2 more O at 3.23 to 3.32 Å]", "Ag2": "5 O at 2.26 to 2.51 Å and 1 Ag at 3.12 Å [distorted AgO₅ square pyramid]", "Mo1": "6 O (4 at 1.73 to 2.01 and 2 at 2.27 to 2.29 Å) [MoO₆ octahedron, uneven bonds, angles 73 to 106°]", "Mo2": "6 O at 1.70 to 2.32 Å [MoO₆ octahedron, uneven bonds, angles 73 to 106°]", "O1": "3 Mo (1 at 1.96, 1 at 2.27 and 1 at 2.29 Å) and 1 Ag at 2.27 Å", "O2": "2 Mo at 1.82 and 2.18 Å and 1 Ag at 2.31 Å", "O3 and O4": "1 Mo at 1.73 to 1.76 Å and 2 Ag (1 at 2.24 to 2.26 and 1 at 2.51 to 2.80 Å)", "O5": "1 Mo at 1.70 Å and 1 Ag at 2.42 Å (Mo–O–Ag 154°)", "O6": "3 Mo (1 at 1.90, 1 at 2.01 and 1 at 2.32 Å, the nearest two 150° apart)", "O7": "1 Mo at 1.76 Å and 3 Ag (1 at 2.33, 1 at 2.37 and 1 at 2.67 Å)"}, "shortest_distances_of_other_pairs_Å": {"Mo–Mo": 3.2, "Ag–Mo": 3.61}, "lowest_mixture_of_other_formulas": [{"formula": "Ag4Mo5O17", "space_group": "P-1", "share_of_atoms": 0.788, "formation_energy_eV_per_atom": -1.674, "structure_is_by_analogy": true}, {"formula": "Ag2MoO4", "space_group": "Fd-3m", "share_of_atoms": 0.212, "formation_energy_eV_per_atom": -1.314, "structure_is_from": "the Materials Project"}], "energy_above_that_mixture_meV_per_atom": -1}, "measured": ["Measured: band gap 2.63 eV (diffuse reflectance).", "Measured: smallest direct gap 2.71 eV (diffuse reflectance).", "Measured: volume 13.37 Å³/atom (diffraction).", "Measured: volume 13.36 Å³/atom (diffraction)."], "notes_on_the_results": {"notes": ["DFT reaches this structure both by itself and after a learned potential has taken the relaxation's first steps. No distortion of lower symmetry was looked for, except any that an order of spins or orbitals brings, so the crystal may be unstable against one.", "The crystal's relaxation moved far from the starting structure.", "Through its 5 O, Ag1 shares an edge with 1 Ag, and corners with 2 Ag (Ag–O–Ag 75 to 83°) and 7 Mo. Through its 5 O, Ag2 shares edges with 2 Ag, and corners with 2 Ag (Ag–O–Ag 75 to 83°) and 6 Mo. Through its 6 O, Mo1 shares edges with 3 Mo, and corners with 7 Ag and 1 Mo (Mo–O–Mo 150°). Through its 6 O, Mo2 shares edges with 3 Mo, and corners with 6 Ag and 1 Mo (Mo–O–Mo 150°).", "Another structure of this formula, one from the Materials Project in space group P2_1/c, lies 1 meV per atom below the crystal, which counts as a tie, and has nearly the same volume.", "No moments survive from a start with parallel spins.", "The band gap is indirect, from a point near k = (0.46, −0.29, 0.17) to a point near k = (0.41, 0.5, −0.25). At their nearest, the two edges' k-points lie 0.21 Å⁻¹ apart. The least direct gap lies at a point near k = (0.41, 0.43, −0.23). Here k is in the reciprocal axes of the conventional cell."]}, "run_times": {"relaxation_and_ground_state": ["The learned potential PET-MAD, first guess at the structure, which DFT may not use (22 atoms): 14 s on 4 vCPUs (AMD EPYC).", "r²SCAN single point, 3 runs (22 atoms): from 10 s (36 k-points, spin-polarised) to 13 s (140 k-points) on 16 vCPUs (AMD EPYC), summing to 33 s.", "r²SCAN relaxation, 3 runs (22 atoms): from 8 s (36 k-points, 2 steps) to 18 s (36 k-points, 10 steps) on 16 vCPUs (AMD EPYC), summing to 39 s.", "r²SCAN single point with band energies, 3 runs (22 atoms, 36 k-points): from 10 s (bands at 61 k-points) to 19 s (bands at 141 k-points) on 16 vCPUs (AMD EPYC), summing to 41 s.", "Together these used 31 vCPU-minutes."]}}